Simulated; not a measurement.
{"material": "amorphous Hf₀.₆Al₀.₄O₁.₈ on monolayer MoTe₂", "family": "amorphous insulators on monolayer channels", "design": {"channel": "MoTe2", "host": "Hf", "guest": "Al", "share": 0.4, "nitrogen": 0}, "what": "one periodic stack of amorphous Hf₀.₆Al₀.₄O₁.₈ and monolayer MoTe₂, with two interfaces", "formula": "Al20Hf30Mo12H8O94Te24", "method": "A stack is periodic, with one perfect trigonal prismatic sheet of 12 formula units between the two faces of a film of the insulator. The film was melted and quenched alone by the learned potential PET-MAD, with every mass set to 25 u, and four hydrogens on each face, which extra anions balance (two H₂O in an oxide). Restraints kept it within 21 Å, the anions apart, and each hydrogen on an anion near its face. That potential, with D3's dispersion, laid the sheet on the film and set the stack's height. Then r²SCAN+rVV10 relaxed its atoms for up to about eight steps at Γ, and r²SCAN at one other k-point lined up the sheet and the film's middle by the potentials at their atoms. The insulator's edges are medians over 6 cells of the glass alone, which PET-MAD quenched and r²SCAN relaxed. They are from PBE0 with 1/ε∞ of exact exchange, in one snapshot of PET-MAD's zero-point and 300 K vibrations. The sheet is cut from the 2H crystal, as r²SCAN+rVV10 relaxes that. Its edges are the free sheet's in HSE06, each moved as spin–orbit coupling moves r²SCAN's. The code is our DFT code, but for the crystal, the spin–orbit shifts and the glass's ε∞, which are VASP's.", "check_against_measurements": {"summary": "This method failed its check, against 20 barriers for holes by photoemission on MoS₂ and WS₂ of one or more layers. A change of insulator was 1.31 eV off (root mean square), where 0.5 was allowed and predicting no change gives 1.28. The values were 1.0 eV off, and the worst, one each of TiO₂ and ZnO, 2.5 eV. Three changes of channel on silica were 0.95 eV off, against 0.57. Six conduction edges by internal photoemission were from 0.4 eV too low to 1.4 eV too high. These figures are from before hydrogen was tethered to the anions in the melt. The channel's gap, which the barrier for electrons subtracts, is unchecked, as are the density, the permittivity and the bonds.", "properties": {}}, "caveats": ["The barriers rest on the dipoles of the film's faces, which the potential and the assumed amount of hydrogen set, and the standard errors leave that out. The potential feels no long-range field, and nothing keeps a film unpolarised. So a stack's barriers are for the film's middle, between faces whose own can differ by 2 eV. An insulator that is grown on a sheet may meet it quite differently, and its screening of the sheet's gap isn't included.", "A stack has a gap if r²SCAN gives it over 0.3 eV at its one k-point. The others are averaged in, and the mean is unsound if they are the majority.", "By our own rule, a cell is partly crystallised if its cations' strongest Bragg peak is over half a perfect crystal's. Glassy ones have 0.15 to 0.4 of it, and some lie between.", "The hybrid's gaps of these glasses can miss those of real films by about 2 eV either way. Silica's is 9.9 eV against a measured 8.9 (Afanas'ev and Stesmans, 2000).", "The quick quench leaves defects in some films, such as molecules of water, or silicon with under four anions."], "this_stack": {"electron_barrier_ev": 1.839, "hole_barrier_ev": 3.373, "r2scan_gap_at_one_k_point_ev": 1.514}, "mean_of_all_stacks": {"electron_barrier_ev": 1.986, "hole_barrier_ev": 3.224, "percent_with_a_gap": 100.0}, "partly_crystallised": false, "strongest_bragg_peak_of_the_cations": 0.284, "closest_pair_across_without_hydrogen": {"atoms": "Te–O", "angstrom": 3.06}, "hydrogens_on_no_anion": 0, "oxygens_with_two_or_more_hydrogens": 0, "quench_ps": 13.8, "structure_from_learned_potential": {"lattice_angstrom": [[12.271, 0.0, 0.0], [-6.135, 10.627, 0.0], [0.0, 0.0, 25.061]], "sites_fractional": [["Mo", 0.1683, 0.6746, 0.0686], ["Te", 0.834, 0.3396, 0.999], ["Te", 0.8348, 0.34, 0.1418], ["Mo", 0.3337, 0.0075, 0.0701], ["Te", 0.9995, 0.6721, 0.9987], ["Te", 0.0026, 0.674, 0.1414], ["Mo", 0.1671, 0.1731, 0.0698], ["Te", 0.833, 0.8401, 0.9991], ["Te", 0.8354, 0.842, 0.142], ["Mo", 0.3356, 0.5081, 0.0684], ["Te", 0.0001, 0.1728, 0.9982], ["Te", 0.0014, 0.1745, 0.1417], ["Mo", 0.4997, 0.8403, 0.0692], ["Te", 0.1677, 0.5072, 0.9971], ["Te", 0.1703, 0.5095, 0.1394], ["Mo", 0.5001, 0.34, 0.0705], ["Te", 0.167, 0.006, 0.9981], ["Te", 0.1674, 0.0071, 0.1419], ["Mo", 0.6667, 0.6753, 0.0712], ["Te", 0.3341, 0.339, 0.9977], ["Te", 0.3332, 0.341, 0.1411], ["Mo", 0.8336, 0.0076, 0.0704], ["Te", 0.5023, 0.6752, 0.9974], ["Te", 0.4984, 0.6741, 0.1416], ["Mo", 0.6668, 0.1735, 0.0704], ["Te", 0.3341, 0.8423, 0.9975], ["Te", 0.333, 0.8397, 0.1406], ["Mo", 0.8341, 0.5066, 0.0706], ["Te", 0.5012, 0.1741, 0.9985], ["Te", 0.4997, 0.173, 0.1422], ["Mo", 0.0011, 0.8404, 0.0701], ["Te", 0.667, 0.5091, 1.0], ["Te", 0.667, 0.5068, 0.142], ["Mo", 0.0017, 0.3407, 0.0697], ["Te", 0.6672, 0.0076, 0.9983], ["Te", 0.6655, 0.0061, 0.1417], ["O", 0.054, 0.2905, 0.3569], ["Hf", 0.6836, 0.7386, 0.4534], ["O", 0.4715, 0.5725, 0.5987], ["Al", 0.6479, 0.4499, 0.8476], ["O", 0.2257, 0.2137, 0.6164], ["Hf", 0.8749, 0.7875, 0.8323], ["Hf", 0.3208, 0.7473, 0.8118], ["O", 0.3307, 0.4361, 0.6701], ["O", 0.8387, 0.012, 0.6392], ["O", 0.1855, 0.3772, 0.5645], ["O", 0.4835, 0.381, 0.8599], ["Hf", 0.0189, 0.0421, 0.4836], ["Hf", 0.0505, 0.0467, 0.625], ["O", 0.4896, 0.1032, 0.3413], ["O", 0.606, 0.1598, 0.6906], ["Hf", 0.0629, 0.6786, 0.6029], ["Al", 0.3844, 0.8147, 0.2983], ["O", 0.4984, 0.5782, 0.4267], ["O", 0.2108, 0.5703, 0.3821], ["O", 0.1411, 0.9688, 0.5925], ["O", 0.6815, 0.2835, 0.5942], ["O", 0.1098, 0.3966, 0.7148], ["O", 0.2673, 0.1442, 0.819], ["O", 0.2306, 0.0322, 0.3258], ["Al", 0.9018, 0.2832, 0.3591], ["O", 0.3165, 0.6528, 0.281], ["O", 0.3823, 0.9281, 0.2578], ["O", 0.9152, 0.6856, 0.5623], ["O", 0.2038, 0.1413, 0.5137], ["Al", 0.0704, 0.3539, 0.5174], ["O", 0.8189, 0.7017, 0.4397], ["O", 0.5684, 0.035, 0.4194], ["O", 0.3963, 0.3901, 0.5186], ["Al", 0.2292, 0.0747, 0.3905], ["O", 0.5195, 0.3981, 0.6095], ["O", 0.435, 0.1508, 0.4971], ["O", 0.4026, 0.8474, 0.7426], ["O", 0.2583, 0.3107, 0.762], ["Hf", 0.16, 0.4635, 0.3131], ["Hf", 0.7501, 0.8073, 0.664], ["Al", 0.2767, 0.0053, 0.7967], ["Hf", 0.6072, 0.6893, 0.7751], ["O", 0.6234, 0.3813, 0.7829], ["Al", 0.8467, 0.3421, 0.598], ["O", 0.6806, 0.2529, 0.4863], ["Al", 0.1279, 0.2599, 0.4105], ["O", 0.9722, 0.182, 0.7869], ["O", 0.9138, 0.3094, 0.5395], ["Hf", 0.7946, 0.0046, 0.7935], ["O", 0.954, 0.9709, 0.8108], ["O", 0.2461, 0.8612, 0.8218], ["Al", 0.8147, 0.2338, 0.4822], ["Al", 0.7132, 0.4113, 0.468], ["O", 0.4362, 0.1026, 0.7767], ["O", 0.1561, 0.7879, 0.663], ["Al", 0.6304, 0.9502, 0.4514], ["O", 0.6464, 0.8508, 0.4064], ["Hf", 0.2466, 0.9953, 0.528], ["O", 0.8314, 0.9017, 0.4909], ["O", 0.4389, 0.6688, 0.7861], ["O", 0.63, 0.9935, 0.8128], ["O", 0.0559, 0.4119, 0.2482], ["O", 0.6909, 0.449, 0.676], ["Hf", 0.3174, 0.7621, 0.5368], ["Hf", 0.5465, 0.2652, 0.6518], ["O", 0.2012, 0.5689, 0.7975], ["O", 0.7418, 0.8766, 0.7374], ["O", 0.7613, 0.1627, 0.3377], ["O", 0.5521, 0.7016, 0.6896], ["Hf", 0.5417, 0.5236, 0.6706], ["O", 0.7739, 0.1231, 0.7377], ["O", 0.7266, 0.4134, 0.894], ["Al", 0.2501, 0.8216, 0.4151], ["Al", 0.3411, 0.9913, 0.3112], ["Al", 0.2594, 0.281, 0.5528], ["Al", 0.8041, 0.5696, 0.6233], ["O", 0.7211, 0.6049, 0.8235], ["O", 0.1757, 0.6079, 0.5844], ["O", 0.368, 0.6232, 0.5224], ["O", 0.9392, 0.7162, 0.775], ["O", 0.769, 0.0763, 0.4808], ["Al", 0.6054, 0.0559, 0.3476], ["O", 0.576, 0.9357, 0.6815], ["Al", 0.4497, 0.7774, 0.6823], ["O", 0.4039, 0.7746, 0.8819], ["O", 0.2827, 0.412, 0.2953], ["Hf", 0.9361, 0.31, 0.7352], ["O", 0.3265, 0.756, 0.4544], ["Hf", 0.2953, 0.5447, 0.6133], ["O", 0.9725, 0.0746, 0.5581], ["O", 0.896, 0.3204, 0.4271], ["Al", 0.5461, 0.501, 0.5538], ["Hf", 0.3227, 0.5732, 0.4439], ["Hf", 0.7269, 0.0898, 0.6584], ["O", 0.0867, 0.7079, 0.4274], ["O", 0.6006, 0.3527, 0.4145], ["O", 0.1051, 0.1038, 0.4079], ["O", 0.2777, 0.3888, 0.4252], ["O", 0.5851, 0.8564, 0.5099], ["O", 0.1059, 0.1383, 0.6981], ["O", 0.9149, 0.6415, 0.6763], ["O", 0.7032, 0.6345, 0.6201], ["O", 0.6715, 0.8236, 0.5958], ["O", 0.8787, 0.4301, 0.7544], ["O", 0.9464, 0.8787, 0.6678], ["O", 0.1604, 0.7847, 0.5348], ["O", 0.0694, 0.9092, 0.4843], ["O", 0.2997, 0.8415, 0.349], ["Hf", 0.4948, 0.1616, 0.4219], ["Hf", 0.1071, 0.1226, 0.7776], ["O", 0.3989, 0.9479, 0.5391], ["O", 0.1314, 0.4874, 0.4753], ["O", 0.6205, 0.4579, 0.5019], ["O", 0.4853, 0.4919, 0.7544], ["O", 0.4218, 0.7537, 0.6046], ["Hf", 0.4573, 0.3972, 0.4438], ["Hf", 0.0439, 0.8144, 0.7098], ["O", 0.7132, 0.6524, 0.7201], ["O", 0.2827, 0.9807, 0.4307], ["Al", 0.2624, 0.2732, 0.6832], ["O", 0.5456, 0.8949, 0.3236], ["O", 0.6812, 0.0732, 0.5783], ["Hf", 0.4248, 0.2973, 0.7807], ["O", 0.9013, 0.4996, 0.6031], ["O", 0.6085, 0.6535, 0.5211], ["O", 0.3069, 0.6259, 0.6865], ["O", 0.7212, 0.8156, 0.8342], ["Hf", 0.5448, 0.0275, 0.7522], ["O", 0.8787, 0.517, 0.4643], ["O", 0.1502, 0.9745, 0.7516], ["O", 0.9801, 0.4503, 0.344], ["Hf", 0.5496, 0.1288, 0.5499], ["O", 0.9768, 0.7985, 0.8938], ["Hf", 0.7722, 0.9788, 0.5527], ["O", 0.3655, 0.2224, 0.4059], ["O", 0.0471, 0.2302, 0.4727], ["O", 0.4324, 0.1327, 0.6015], ["Hf", 0.2827, 0.5024, 0.748], ["Hf", 0.7929, 0.5311, 0.7446], ["Hf", 0.9574, 0.7155, 0.4836], ["O", 0.4068, 0.2677, 0.7], ["Hf", 0.0275, 0.5185, 0.4192], ["Al", 0.5312, 0.7218, 0.5587], ["O", 0.8756, 0.2773, 0.6554], ["H", 0.9812, 0.4181, 0.2448], ["H", 0.3563, 0.6333, 0.2522], ["H", 0.2813, 0.3334, 0.2922], ["H", 0.5802, 0.8584, 0.3504], ["H", 0.8164, 0.4619, 0.8967], ["H", 0.4942, 0.8249, 0.8824], ["H", 0.4373, 0.3605, 0.893], ["H", 0.0568, 0.8032, 0.8874]]}, "structure_after_r2scan": {"lattice_angstrom": [[12.271, 0.0, 0.0], [-6.135, 10.627, 0.0], [0.0, 0.0, 25.061]], "sites_fractional": [["Mo", 0.2333, 0.7243, 0.0645], ["Te", 0.9004, 0.393, 0.9938], ["Te", 0.8983, 0.3924, 0.1335], ["Mo", 0.3989, 0.0622, 0.0649], ["Te", 0.0694, 0.7257, 0.9932], ["Te", 0.0676, 0.7259, 0.1367], ["Mo", 0.2282, 0.221, 0.0644], ["Te", 0.8989, 0.8941, 0.9943], ["Te", 0.8991, 0.8933, 0.1352], ["Mo", 0.4002, 0.5623, 0.0636], ["Te", 0.066, 0.2261, 0.9919], ["Te", 0.066, 0.2257, 0.1371], ["Mo", 0.5686, 0.8931, 0.0632], ["Te", 0.2332, 0.5596, 0.9915], ["Te", 0.2356, 0.5604, 0.1363], ["Mo", 0.5694, 0.392, 0.0642], ["Te", 0.2316, 0.0575, 0.9919], ["Te", 0.2318, 0.0581, 0.1373], ["Mo", 0.7295, 0.7244, 0.0644], ["Te", 0.3982, 0.3906, 0.9944], ["Te", 0.3992, 0.3918, 0.1344], ["Mo", 0.8991, 0.0631, 0.0645], ["Te", 0.5663, 0.7261, 0.9911], ["Te", 0.5651, 0.7267, 0.1362], ["Mo", 0.7288, 0.2224, 0.0638], ["Te", 0.3994, 0.895, 0.9931], ["Te", 0.4015, 0.8932, 0.135], ["Mo", 0.8997, 0.5629, 0.0642], ["Te", 0.565, 0.2249, 0.9916], ["Te", 0.5661, 0.2258, 0.1369], ["Mo", 0.0681, 0.8921, 0.0645], ["Te", 0.7324, 0.5609, 0.9923], ["Te", 0.7327, 0.56, 0.1365], ["Mo", 0.0704, 0.3929, 0.0646], ["Te", 0.7331, 0.0597, 0.9911], ["Te", 0.7315, 0.0589, 0.1363], ["O", 0.0331, 0.2738, 0.3591], ["Hf", 0.665, 0.7247, 0.4553], ["O", 0.4553, 0.5598, 0.6007], ["Al", 0.6428, 0.4512, 0.8458], ["O", 0.2098, 0.2007, 0.6185], ["Hf", 0.855, 0.7746, 0.8348], ["Hf", 0.3081, 0.7347, 0.8137], ["O", 0.3178, 0.4232, 0.6714], ["O", 0.8235, 0.9985, 0.6407], ["O", 0.1667, 0.3623, 0.5661], ["O", 0.4809, 0.3568, 0.8619], ["Hf", 0.0005, 0.0274, 0.4853], ["Hf", 0.034, 0.0339, 0.6275], ["O", 0.4697, 0.0886, 0.3436], ["O", 0.5958, 0.1508, 0.6923], ["Hf", 0.0472, 0.6682, 0.6069], ["Al", 0.3607, 0.7992, 0.2996], ["O", 0.4792, 0.565, 0.4293], ["O", 0.1941, 0.557, 0.3844], ["O", 0.1225, 0.9544, 0.5945], ["O", 0.6673, 0.2705, 0.5943], ["O", 0.1024, 0.3815, 0.714], ["O", 0.2539, 0.1334, 0.8221], ["O", 0.2112, 0.018, 0.3285], ["Al", 0.8832, 0.2691, 0.36], ["O", 0.2843, 0.6381, 0.2806], ["O", 0.3586, 0.9126, 0.2597], ["O", 0.8952, 0.6704, 0.5643], ["O", 0.1866, 0.1269, 0.5156], ["Al", 0.052, 0.3393, 0.5187], ["O", 0.7998, 0.6864, 0.4424], ["O", 0.5483, 0.0191, 0.4213], ["O", 0.3779, 0.3761, 0.5209], ["Al", 0.2101, 0.0599, 0.393], ["O", 0.5087, 0.3889, 0.6108], ["O", 0.4167, 0.1336, 0.4988], ["O", 0.3862, 0.8364, 0.7439], ["O", 0.246, 0.2967, 0.7631], ["Hf", 0.1447, 0.4496, 0.3148], ["Hf", 0.7348, 0.7949, 0.666], ["Al", 0.266, 0.997, 0.8], ["Hf", 0.5957, 0.683, 0.7785], ["O", 0.6147, 0.3857, 0.7799], ["Al", 0.8324, 0.3304, 0.5987], ["O", 0.6609, 0.2384, 0.4864], ["Al", 0.1094, 0.2454, 0.4119], ["O", 0.9625, 0.1713, 0.7897], ["O", 0.8953, 0.2956, 0.5399], ["Hf", 0.782, 0.9949, 0.7958], ["O", 0.9399, 0.9546, 0.8098], ["O", 0.2385, 0.8538, 0.8247], ["Al", 0.7957, 0.2201, 0.4829], ["Al", 0.6945, 0.398, 0.469], ["O", 0.4239, 0.0985, 0.7777], ["O", 0.1418, 0.7786, 0.6669], ["Al", 0.6122, 0.9357, 0.4529], ["O", 0.6286, 0.8366, 0.408], ["Hf", 0.2272, 0.9798, 0.5295], ["O", 0.813, 0.8888, 0.4921], ["O", 0.4277, 0.6647, 0.7867], ["O", 0.6173, 0.9894, 0.812], ["O", 0.0573, 0.4009, 0.2472], ["O", 0.6839, 0.4383, 0.6742], ["Hf", 0.2985, 0.7475, 0.5399], ["Hf", 0.536, 0.256, 0.653], ["O", 0.1898, 0.5557, 0.7988], ["O", 0.7275, 0.8643, 0.7394], ["O", 0.7402, 0.1481, 0.3405], ["O", 0.5387, 0.6907, 0.6908], ["Hf", 0.5264, 0.512, 0.6733], ["O", 0.7682, 0.1118, 0.7372], ["O", 0.7667, 0.4375, 0.8674], ["Al", 0.2304, 0.807, 0.4176], ["Al", 0.3206, 0.9772, 0.3129], ["Al", 0.2407, 0.2663, 0.5546], ["Al", 0.7905, 0.5611, 0.6223], ["O", 0.6842, 0.6066, 0.8318], ["O", 0.1597, 0.5968, 0.5893], ["O", 0.3497, 0.6092, 0.5251], ["O", 0.9148, 0.6989, 0.7768], ["O", 0.7499, 0.0625, 0.4822], ["Al", 0.5844, 0.0395, 0.3493], ["O", 0.5616, 0.9246, 0.6836], ["Al", 0.4356, 0.7661, 0.6845], ["O", 0.3918, 0.7594, 0.8833], ["O", 0.2697, 0.3965, 0.3082], ["Hf", 0.9288, 0.2963, 0.7344], ["O", 0.3065, 0.7422, 0.4575], ["Hf", 0.2787, 0.5306, 0.6158], ["O", 0.9559, 0.0601, 0.5598], ["O", 0.8778, 0.3075, 0.4281], ["Al", 0.5275, 0.4873, 0.5552], ["Hf", 0.3036, 0.5591, 0.4464], ["Hf", 0.7134, 0.0783, 0.6598], ["O", 0.0674, 0.6928, 0.4293], ["O", 0.5826, 0.3404, 0.4155], ["O", 0.0867, 0.0893, 0.4102], ["O", 0.258, 0.374, 0.4294], ["O", 0.5681, 0.8416, 0.5114], ["O", 0.0928, 0.1243, 0.7007], ["O", 0.9028, 0.6338, 0.6756], ["O", 0.6893, 0.6257, 0.6233], ["O", 0.6555, 0.8117, 0.5975], ["O", 0.8727, 0.4181, 0.7491], ["O", 0.9326, 0.8683, 0.6717], ["O", 0.1408, 0.7697, 0.5374], ["O", 0.0486, 0.8931, 0.4868], ["O", 0.2812, 0.8284, 0.3519], ["Hf", 0.4787, 0.1494, 0.4236], ["Hf", 0.0939, 0.1101, 0.7804], ["O", 0.3787, 0.9329, 0.5431], ["O", 0.1122, 0.4744, 0.4776], ["O", 0.6007, 0.4432, 0.5029], ["O", 0.4633, 0.4834, 0.7574], ["O", 0.4064, 0.7412, 0.6067], ["Hf", 0.4378, 0.383, 0.4455], ["Hf", 0.0286, 0.8033, 0.7138], ["O", 0.6947, 0.6356, 0.7233], ["O", 0.26, 0.9643, 0.434], ["Al", 0.2483, 0.2605, 0.6853], ["O", 0.523, 0.8786, 0.3248], ["O", 0.6632, 0.0585, 0.5798], ["Hf", 0.4114, 0.2859, 0.7829], ["O", 0.8883, 0.4878, 0.6045], ["O", 0.5916, 0.6407, 0.5233], ["O", 0.295, 0.6137, 0.6887], ["O", 0.7085, 0.8196, 0.837], ["Hf", 0.5284, 0.0168, 0.7528], ["O", 0.8599, 0.502, 0.466], ["O", 0.1395, 0.9628, 0.7543], ["O", 0.9647, 0.436, 0.3447], ["Hf", 0.5317, 0.1137, 0.5517], ["O", 0.9625, 0.7801, 0.8927], ["Hf", 0.7557, 0.9658, 0.5543], ["O", 0.3468, 0.2069, 0.4091], ["O", 0.0283, 0.2156, 0.4743], ["O", 0.4198, 0.1224, 0.6042], ["Hf", 0.2752, 0.4917, 0.75], ["Hf", 0.7847, 0.5152, 0.7422], ["Hf", 0.9388, 0.6994, 0.4855], ["O", 0.3989, 0.2634, 0.7011], ["Hf", 0.0095, 0.5037, 0.4199], ["Al", 0.5145, 0.7088, 0.561], ["O", 0.865, 0.264, 0.6546], ["H", 0.9846, 0.3971, 0.2307], ["H", 0.2859, 0.624, 0.2425], ["H", 0.2766, 0.3312, 0.2903], ["H", 0.5589, 0.8414, 0.3502], ["H", 0.8192, 0.474, 0.8982], ["H", 0.4821, 0.7982, 0.885], ["H", 0.4371, 0.3448, 0.8954], ["H", 0.0422, 0.7844, 0.8851]]}, "definitions": "The barrier for holes is the channel's valence edge less the insulator's, and that for electrons is the insulator's conduction edge less the channel's. By our own rule, the glass's valence edge passes over one filled level for every 20 anions, which in oxides usually puts it 0.2 to 0.7 eV under the highest, and with nitrogen can put it further. Its conduction edge passes over up to as many empty levels that are spread over fewer than ten atoms.", "run_times": ["r²SCAN and HSE06 on the channel in our DFT code, 2 runs (3 to 12 atoms): 17 to 235 s each on 16 vCPUs (AMD EPYC, Intel Xeon).", "melt, quench and vibrations of the glass with PET-MAD, 6 runs (112 atoms): 1,629 to 2,533 s each on 4 vCPUs (AMD EPYC).", "r²SCAN relaxation of the glass in our DFT code, 6 runs (112 atoms): 223 to 724 s each on 16 vCPUs (AMD EPYC, Intel Xeon).", "levels of the glass in our DFT code, once with HSE06 and twice with dielectric-dependent PBE0, 6 runs (112 atoms): 414 to 774 s each on 16 vCPUs (AMD EPYC, Intel Xeon).", "melt and quench of the film with PET-MAD, 16 runs (152 atoms): 2,379 to 5,106 s each on 4 vCPUs (AMD EPYC).", "relaxation of the sheet on the film with PET-MAD and D3, 16 runs (188 atoms): 574 to 881 s each on 4 vCPUs (AMD EPYC).", "r²SCAN+rVV10 relaxation of the stack in our DFT code, 16 runs (188 atoms): 121 to 443 s each on 16 vCPUs (AMD EPYC, Intel Xeon)."]}